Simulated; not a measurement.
{"fragment": "SiH3N(CH3)2", "formula": "SiC2H9N", "covered_by": "Me-amd*, 4 in the cell, or 2.7 a nm²", "abbreviations": {"Me-amd": "N,N'-dimethylacetamidinate, C4H9N2"}, "face": "CoSi₂(111)", "about": "Part of a network of reactions for the thermal atomic layer deposition of CoSi2 on itself. The slab was cut from the crystal at rev-vdW-DF2's lattice (a = 5.349 Å), and is 10.7 Å thick, with its lowest 50% of atoms held and Si outermost. In rev-vdW-DF2 it had the lowest surface energy of 18 endings of 9 low-index faces that aren't polar, each in its smallest cell, at chemical potentials midway between those of the film's equilibria with its two neighbouring solids. In rev-vdW-DF2's tests of this slab with Cl, CO and an adatom, a finer k-mesh than the energies' moved an energy of adsorption by up to 0.02 eV (1.6%), a wider cell (where the site was the same) by 0.01 eV (1.2%), and more held layers by 0.09 eV (7.5%), where the percentages are of those energies' mean size.", "method": "Plane-wave PAW DFT in our DFT code. rev-vdW-DF2 made the structures and vibrations, from starts that learned potentials proposed, and r²SCAN+rVV10, optB88-vdW and RPBE are single points on those structures. optB88-vdW is close kin to rev-vdW-DF2, so their agreement shows little. RPBE has no dispersion, so it binds large fragments too weakly, to the slab and to each other. A star marks what is adsorbed. Energies are electronic, with no zero-point energy unless they say so. PET-MAD ran with D3 dispersion. The slab is Co48Si96, with its lowest 72 atoms held, in a cell of 1.49 nm² by 32.5 Å, with a dipole correction. Its k-mesh is 2×2 shifted for structures and 3×3 shifted for energies, which are extrapolated from a Gaussian smearing of 0.2 eV. Each energy had a search for lower electronic states. rev-vdW-DF2's also tested for a magnet, and the other methods have spin only where it found one. In a bond or a structure the slab's atoms are marked (s) and the layer's (l), and z is from the slab's highest atom under the layer alone. Atoms count as bonded within 1.22 times the sum of their covalent radii plus 0.1 Å, and hollows of different stacking aren't told apart. Wavenumbers are with the slab held still, so by the reduced mass the stretch of a bond to one of its atoms is too low, by up to about half where that atom is much the lighter. The layer is held still too, so the stretch of a heavy atom's bond to one of its light atoms can be several times too low. The layer's copies are spectators, and whatever the equation names is added to them. Every structure has that same count, which stay whole on the slab but are arranged anew, and its energy is taken against the layer alone, as its own search arranged it, which needn't be the lowest way. What is added can squeeze the spectators into the rest of a small cell, which can cost more than on a wide face at this coverage. Only a metal atom that is added, bare or in a complex, may bond to spectators, and not if one of its ligands is their like. Any other bond to one counts as another species, and so as another step. Whether such a layer would form, or last at a process's temperature, isn't tested here.", "the_layer_alone_in_rev-vdW-DF2": {"copies_by_their_bonds": {"N to 1 Co; N to 1 Si": 3, "N to 1 Co and 1 Si; N to 1 Si": 1}}, "known_errors": ["Against 9 binding energies of H, O and small molecules on Ru, Rh and Ir, derived from measurements, the mean absolute error was 0.33 eV (29% of the mean size) in rev-vdW-DF2, 0.49 (43%) in r²SCAN+rVV10, 0.33 (29%) in optB88-vdW and 0.29 (25%) in RPBE. In rev-vdW-DF2, all of them were too strong. RPBE's error is mostly that of NH₃ and two alkanes, which it binds too weakly or not at all. In rev-vdW-DF2, 7 differences between them of over 0.2 eV (0.61 on average) were 25% off, and 100% had the right sign. So rev-vdW-DF2 missed our pass mark (0.2 eV and 25%, with differences under 50% off and 85% right in sign). Trends between faces are barely tested. No measured case had a halogen, a precursor or a large ligand, or was on Mo or a compound.", "That check is of clean faces. Among spectators only two values were checked, water's binding among O on Ru and CO's barrier to burning among O on Rh (with 0.44 of a layer, against the measured 0.5), and the mean absolute error was 0.18 eV (20% of the mean size) in rev-vdW-DF2, 0.33 (37%) in r²SCAN+rVV10, 0.18 (21%) in optB88-vdW and 0.27 (30%) in RPBE. These are too few for a pass.", "A lower arrangement may exist. A fragment that is no step's reactant has seldom had such a start.", "Of 161 random states and tops on covered faces, a search twice as long from another seed found one lower by over 0.1 eV for 29 (18%), by 1.12 eV at most, and only a higher one for 25. It found one for 1 of the 2 that had none.", "In 14 random cases with no spin in the narrower cells, VASP's r²SCAN+rVV10 gave the saddles' heights over their two ends within 0.008 eV of this program's on average (1.0% of their mean size), and 0.04 eV at worst."], "search": "The learned potential PET-MAD relaxed 56 starts, and then 48 changes to the lowest. The starts brought the free molecule down onto the layer or into a hole in it, or took its poses from the clean face, so a lower form may lie behind a barrier. Some were set aside, as it broke up (3 starts). Another learned potential relaxed the lowest again. DFT relaxed 4 of the proposed structures.", "reaction": "SiH3N(CH3)2(g) → SiH3N(CH3)2*", "its_energy_eV": {"covered": {"rev-vdW-DF2": -0.42, "r²SCAN+rVV10": -0.47, "optB88-vdW": -0.59, "RPBE": 0.42, "range": "1.01 eV, 213% of their mean size (0.17 eV without RPBE)", "signs": "differ, but only by RPBE's"}, "clean": {"rev-vdW-DF2": -1.0, "r²SCAN+rVV10": -1.15, "optB88-vdW": -1.03, "RPBE": 0.07}}, "rise_from_the_clean_face_eV": {"rev-vdW-DF2": 0.59, "r²SCAN+rVV10": 0.68, "optB88-vdW": 0.45, "RPBE": 0.35, "range": "0.33 eV, 64% of their mean size (0.23 eV without RPBE)", "signs": "agree"}, "in_rev-vdW-DF2": {"bonded": "it lies clear of the slab", "bonded_on_the_clean_face": "N to 1 Si", "bonds_to_the_slab_Å": "none, and the nearest contact is 3.42 Å", "own_bonds_Å": {"C1–N5": 1.46, "N5–C6": 1.46, "N5–Si10": 1.73, "Si10–H11": 1.51, "Si10–H12": 1.49, "Si10–H13": 1.49}, "bader_charge_e": -0.01, "bader_charges_e": {"C1": 0.33, "N5": -1.44, "C6": 0.34, "Si10": 2.76}, "work_function_eV": {"the_layer_alone": 2.35, "with_it": 2.48}, "wavenumbers_cm-1": "37 52 54 83 91 122 163 209 259 272 289 365 658 672 691 896 935 938 970 1041 1080 1128 1155 1251 1393 1416 1423 1432 1449 1466 2077 2156 2179 2846 2853 2935 2962 2993 3015", "to_the_nearest_spectators_Å": ["H4–H(l) 2.18", "H7–H(l) 2.33", "H2–C(l) 2.74"], "structure_Å": "C1 0.00 0.00 3.85; H2 -0.27 -0.97 3.40; H3 -0.93 0.56 4.06; H4 0.56 0.56 3.08; N5 0.81 -0.20 5.05; C6 1.27 1.05 5.65; H7 1.89 1.62 4.93; H8 0.43 1.71 5.95; H9 1.88 0.85 6.54; Si10 0.37 -1.46 6.15; H11 -0.86 -1.17 6.97; H12 0.10 -2.70 5.37; H13 1.50 -1.67 7.10; H(l) 2.73 0.48 3.25; H(l) 0.85 3.06 3.42; C(l) -2.76 -1.39 2.35"}, "notes": ["Some of the clean face's values are from a cell of another width.", "SiH3N(CH3)2* is bound differently on the clean face (N to 1 Si), so the two faces' values are of unlike states."], "doubts": ["Some of these results are doubtful; see the notes after them."], "notes_on_the_results": {"doubts": ["In rev-vdW-DF2 1 of 4 starts of SiH3N(CH3)2* didn't stay as they were. The lowest of those became SiH2N(CH3)2* + H*, 0.61 eV above the given state, which may be short-lived."]}, "run_times": ["a search for a fragment's layers with the learned potential PET-MAD (249 atoms): 7,604 s on 16 vCPUs (AMD EPYC).", "anneals by molecular dynamics, and relaxations with a learned potential, and not DFT (204 atoms): 134 s on one shared H100.", "relaxations with a learned potential, and not DFT, 2 runs (204 to 217 atoms): 2 s each on one shared H100.", "rev-vdW-DF2 relaxation of a slab in our DFT code, 8 runs (204 to 217 atoms): 276 to 1,560 s each on 16 vCPUs (AMD EPYC, Intel Xeon).", "rev-vdW-DF2 single point on a slab in our DFT code, with a search for lower electronic states, 4 runs (204 to 217 atoms): 366 to 501 s each on 32 vCPUs (AMD EPYC, Intel Xeon).", "a search for a fragment's poses with the learned potential PET-MAD (157 atoms): 1,300 s on 16 vCPUs (Intel Xeon).", "a search for a fragment's poses among spectators with the learned potential PET-MAD (217 atoms): 3,018 s on 16 vCPUs (AMD EPYC).", "r²SCAN+rVV10 single point on a slab in our DFT code, with a search for lower electronic states, 4 runs (204 to 217 atoms): 178 to 687 s each on 32 vCPUs (AMD EPYC, Intel Xeon).", "optB88-vdW single point on a slab in our DFT code, with a search for lower electronic states, 4 runs (204 to 217 atoms): 76 to 161 s each on 32 vCPUs (AMD EPYC, Intel Xeon).", "RPBE single point on a slab in our DFT code, with a search for lower electronic states, 4 runs (204 to 217 atoms): 66 to 142 s each on 32 vCPUs (AMD EPYC, Intel Xeon).", "rev-vdW-DF2 single point on a slab in our DFT code, with a search for lower electronic states, 2 runs (204 atoms): 53 to 116 s each on 16 vCPUs (AMD EPYC, Intel Xeon).", "rev-vdW-DF2 force constants of an adsorbate by finite differences in our DFT code, 3 runs (217 atoms): 843 to 1,230 s each on 16 vCPUs (AMD EPYC).", "rev-vdW-DF2 relaxation with a molecule's height held in our DFT code, with the learned potential PET-MAD choosing the steps (217 atoms): 395 s on 16 vCPUs (Intel Xeon)."]}